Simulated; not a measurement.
{"formula": "Y6Si2BiTe3", "space_group": "C2/m", "property": "electric field gradients and quadrupole couplings", "method": {"name": "r²SCAN+rVV10", "program": "dft", "known_error": "In our tests on 74 crystals, 83 quadrupole couplings of various elements lay typically 10% from the measured ones, and within 25% four times in five, though small ones can be far off."}, "notes": ["The gradients are for atoms at rest. Vzz is the tensor's principal value of largest size. A coupling is the size of eQVzz/h, for the isotope's tabulated quadrupole moment Q (Stone, IAEA, INDC(NDS)-0833, 2021, and for Bi arXiv:2503.19488). A site's number counts its element's sites in the structure's order. The gradients are calculated with harder PAW data than usual, which can change the gradients at elements other than Bi by about a tenth.", "Spin–orbit coupling is left out, which can move the gradients at and beside Bi and Te. In our tests it moved some heavy elements' by next to nothing, and Bi's in Bi₂Se₃ by over half."], "caution": "Some of these results are doubtful; see the notes after them.", "structure": {"cell": {"a": 18.831, "b": 4.275, "c": 8.673, "beta": 103.77}, "sites": [["Y", "4i", 0.1694, 0, 0.1124], ["Y", "4i", 0.1746, 0, 0.5674], ["Y", "4i", 0.4872, 0, 0.745], ["Si", "4i", 0.3318, 0, 0.6638], ["Bi", "2a", 0, 0, 0], ["Te", "2c", 0, 0, 0.5], ["Te", "4i", 0.3375, 0, 0.1659]], "relaxed_in": "r²SCAN+rVV10", "starting_structure": "a calculated one from the Alexandria database"}, "values": {"sites": {"Y1": {"Vzz_1e21_V_per_m2": 1.29, "asymmetry": 0.75}, "Y2": {"Vzz_1e21_V_per_m2": 1.08, "asymmetry": 0.36}, "Y3": {"Vzz_1e21_V_per_m2": -1.38, "asymmetry": 0.12}, "Si": {"Vzz_1e21_V_per_m2": 0.37, "asymmetry": 0.97}, "Bi": {"Vzz_1e21_V_per_m2": 4.23, "asymmetry": 0.86, "Vzz_axis": "at 68° to its shortest bond (to Y)", "isotope": "209Bi", "quadrupole_coupling_size_MHz": 43.1, "highest_NQR_line_MHz": 6.73}, "Te1": {"Vzz_1e21_V_per_m2": -1.93, "asymmetry": 0.96}, "Te2": {"Vzz_1e21_V_per_m2": 1.34, "asymmetry": 0.4}}}, "ground_state": {"method": "r²SCAN+rVV10", "program": "dft", "energy_above_hull_meV_per_atom": 11, "magnetic_order": "none"}, "notes_on_the_results": {"notes": ["By Löwdin's projections, Bi's p orbital along the axis of Vzz holds 1.34 electrons, and the two across it 1.31 each on average. These counts move charge from anions to cations, so they compare only between sites with like neighbours, and to about 0.03 electron. In our tests an imbalance of under 0.2 electron followed the gradient poorly.", "At Y1, Y2, Y3, Si, Te1 and Te2, a coarser mesh of k-points may change the gradient by up to a quarter, or by 0.04 × 10²¹ V/m² where it is small.", "Where the asymmetry is near 1, Vzz's sign and axis say little."]}, "run_times": {"this_property": ["r²SCAN+rVV10 single point with electric field gradients, 2 runs (12 atoms, 800 eV cutoff): 41 s (288 k-points) and 86 s (600 k-points) on 16 vCPUs (AMD EPYC).", "r²SCAN+rVV10 single point (12 atoms, 288 k-points): 22 s on 16 vCPUs (AMD EPYC).", "Together these used 40 vCPU-minutes."]}}